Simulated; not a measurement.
{"series": "infrared bands: on several surfaces: SiMe₃Cl binds at X–H and loses Cl as HCl", "what_changes": "the surface", "about": "These values are gathered from the members' own records, and the series may have further members that aren't given here. A pair of members is compared in the methods that have both. The methods disagree on it if two put it in opposite orders, each by more than any stated margin, and it's otherwise too close to tell if one is within that margin. Signs are counted likewise. A percentage is null where the mean size is within the margin. Agreement between methods doesn't show that they're right.", "quantities": [{"quantity": "the harmonic wavenumber of the mean C–H stretch of CH₃ on M, after the step, in cm⁻¹", "methods_and_checks": [{"for": ["Si(100)-(2×1), with one H on each dimer atom"], "about": "Plane-wave PAW DFT on slabs in VASP 6.6.1, with each method's force constants at its own minimum, for the atoms around the named group alone. In the quantity's name, M stands for an added group's central atom, A for one of the face's own atoms other than C, N, O or a chalcogen, and Hal for a halogen. A mean is over r²SCAN+rVV10's modes of that motion, by our code's assignment, whatever their phase or intensity, so neither it nor a highest mode need be where a member's band peaks. The other methods' modes are matched to those. Anharmonicity, which these values lack, lowers a stretch of H by about 4%, or more if it's hydrogen-bonded. Against 31 measured bands of groups on semiconductors, r²SCAN+rVV10's wavenumbers (with anharmonicity for stretches of H, and otherwise harmonic) are a median 0.6% off, or 12 cm⁻¹, with 12 too high. 30 are within 6%, and the worst is 7% off. Of 23 differences of 20 cm⁻¹ or more between like bands, 23 have the right sign, and their median error is 30%. That passed our marks, which were a median of 2.5%, nine in ten within 6%, four signs in five, and differences to 50%."}, {"for": ["amorphous SiO₂ with 4.1 OH per nm²", "hydroxylated monoclinic HfO₂(-111), with 2.3 terminal OH and 2.3 bridging OH per nm²", "hydroxylated α-Al₂O₃(0001), with 15.3 bridging OH per nm²", "β-Si₃N₄(0001) with 6.0 NH₂ and 6.0 NH per nm²"], "about": "Plane-wave PAW DFT on slabs in VASP 6.6.1, with each method's force constants at its own minimum, for the atoms around the named group alone. In the quantity's name, M stands for an added group's central atom, A for one of the face's own atoms other than C, N, O or a chalcogen, and Hal for a halogen. A mean is over r²SCAN+rVV10's modes of that motion, by our code's assignment, whatever their phase or intensity, so neither it nor a highest mode need be where a member's band peaks. The other methods' modes are matched to those. Anharmonicity, which these values lack, lowers a stretch of H by about 4%, or more if it's hydrogen-bonded. Against 27 measured bands of groups on oxides and nitrides, mostly as powders or films, r²SCAN+rVV10's wavenumbers (with anharmonicity for stretches of H, and otherwise harmonic) are a median 1.5% off, or 27 cm⁻¹, with 11 too high. 25 are within 6%, and the worst is 9% off. Of 24 differences of 20 cm⁻¹ or more between like bands, 19 have the right sign, and their median error is 60%. 2 more measured bands couldn't be matched with a calculated one. 1 hadn't finished, and couldn't turn the verdict. That missed our marks, which were a median of 2.5%, nine in ten within 6%, four signs in five, and differences to 50%."}], "members": [{"member": "Si(100)-(2×1), with one H on each dimer atom", "note": "Here it's the mean C–H stretch of CH₃ on Si.", "r²SCAN+rVV10": 3070.0, "rev-vdW-DF2": 2983.0, "PBEsol": 3002.0}, {"member": "amorphous SiO₂ with 4.1 OH per nm²", "note": "Here it's the mean C–H stretch of CH₃ on Si.", "r²SCAN+rVV10": 3066.0, "rev-vdW-DF2": 2982.0, "PBEsol": 3003.0}, {"member": "hydroxylated monoclinic HfO₂(-111), with 2.3 terminal OH and 2.3 bridging OH per nm²", "note": "Here it's the mean C–H stretch of CH₃ on Si.", "r²SCAN+rVV10": 3051.0, "rev-vdW-DF2": 2970.0, "PBEsol": 2990.0}, {"member": "hydroxylated α-Al₂O₃(0001), with 15.3 bridging OH per nm²", "note": "Here it's the mean C–H stretch of CH₃ on Si.", "r²SCAN+rVV10": 3062.0, "rev-vdW-DF2": 2979.0, "PBEsol": 3001.0, "HSE06-D3(BJ)": 3094.0}, {"member": "β-Si₃N₄(0001) with 6.0 NH₂ and 6.0 NH per nm²", "note": "Here it's the mean C–H stretch of CH₃ on Si.", "r²SCAN+rVV10": 3061.0, "rev-vdW-DF2": 2976.0, "PBEsol": 2999.0}], "agreement": {"margin": 10.0, "all methods": {"on_each_member's_sign": {"agree": 5, "disagree": 0}, "on_each_pair's_order": {"agree": 2, "disagree": 0, "too_close_to_tell": 8}}, "rev-vdW-DF2 against r²SCAN+rVV10": {"on_each_member's_sign": {"agree": 5, "disagree": 0}, "on_each_pair's_order": {"agree": 2, "disagree": 0, "too_close_to_tell": 8}, "mean_difference": -84.0, "mean_absolute_difference_as_percent_of_the_mean_size": 2.7, "mean_absolute_difference_in_changes_between_members_as_percent_of_their_mean_size": null}, "PBEsol against r²SCAN+rVV10": {"on_each_member's_sign": {"agree": 5, "disagree": 0}, "on_each_pair's_order": {"agree": 3, "disagree": 0, "too_close_to_tell": 7}, "mean_difference": -63.0, "mean_absolute_difference_as_percent_of_the_mean_size": 2.1, "mean_absolute_difference_in_changes_between_members_as_percent_of_their_mean_size": null}}}, {"quantity": "the harmonic wavenumber of the mean umbrella of CH₃ on M, after the step, in cm⁻¹", "methods_and_checks": [{"for": ["Si(100)-(2×1), with one H on each dimer atom"], "about": "Plane-wave PAW DFT on slabs in VASP 6.6.1, with each method's force constants at its own minimum, for the atoms around the named group alone. In the quantity's name, M stands for an added group's central atom, A for one of the face's own atoms other than C, N, O or a chalcogen, and Hal for a halogen. A mean is over r²SCAN+rVV10's modes of that motion, by our code's assignment, whatever their phase or intensity, so neither it nor a highest mode need be where a member's band peaks. The other methods' modes are matched to those. Anharmonicity, which these values lack, lowers a stretch of H by about 4%, or more if it's hydrogen-bonded. Against 31 measured bands of groups on semiconductors, r²SCAN+rVV10's wavenumbers (with anharmonicity for stretches of H, and otherwise harmonic) are a median 0.6% off, or 12 cm⁻¹, with 12 too high. 30 are within 6%, and the worst is 7% off. Of 23 differences of 20 cm⁻¹ or more between like bands, 23 have the right sign, and their median error is 30%. That passed our marks, which were a median of 2.5%, nine in ten within 6%, four signs in five, and differences to 50%."}, {"for": ["amorphous SiO₂ with 4.1 OH per nm²", "hydroxylated monoclinic HfO₂(-111), with 2.3 terminal OH and 2.3 bridging OH per nm²", "hydroxylated α-Al₂O₃(0001), with 15.3 bridging OH per nm²", "β-Si₃N₄(0001) with 6.0 NH₂ and 6.0 NH per nm²"], "about": "Plane-wave PAW DFT on slabs in VASP 6.6.1, with each method's force constants at its own minimum, for the atoms around the named group alone. In the quantity's name, M stands for an added group's central atom, A for one of the face's own atoms other than C, N, O or a chalcogen, and Hal for a halogen. A mean is over r²SCAN+rVV10's modes of that motion, by our code's assignment, whatever their phase or intensity, so neither it nor a highest mode need be where a member's band peaks. The other methods' modes are matched to those. Anharmonicity, which these values lack, lowers a stretch of H by about 4%, or more if it's hydrogen-bonded. Against 27 measured bands of groups on oxides and nitrides, mostly as powders or films, r²SCAN+rVV10's wavenumbers (with anharmonicity for stretches of H, and otherwise harmonic) are a median 1.5% off, or 27 cm⁻¹, with 11 too high. 25 are within 6%, and the worst is 9% off. Of 24 differences of 20 cm⁻¹ or more between like bands, 19 have the right sign, and their median error is 60%. 2 more measured bands couldn't be matched with a calculated one. 1 hadn't finished, and couldn't turn the verdict. That missed our marks, which were a median of 2.5%, nine in ten within 6%, four signs in five, and differences to 50%."}], "members": [{"member": "Si(100)-(2×1), with one H on each dimer atom", "note": "Here it's the mean umbrella of CH₃ on Si.", "r²SCAN+rVV10": 1258.0, "rev-vdW-DF2": 1231.0, "PBEsol": 1202.0}, {"member": "amorphous SiO₂ with 4.1 OH per nm²", "note": "Here it's the mean umbrella of CH₃ on Si.", "r²SCAN+rVV10": 1270.0, "rev-vdW-DF2": 1241.0, "PBEsol": 1214.0}, {"member": "hydroxylated monoclinic HfO₂(-111), with 2.3 terminal OH and 2.3 bridging OH per nm²", "note": "Here it's the mean umbrella of CH₃ on Si.", "r²SCAN+rVV10": 1257.0, "rev-vdW-DF2": 1231.0, "PBEsol": 1201.0}, {"member": "hydroxylated α-Al₂O₃(0001), with 15.3 bridging OH per nm²", "note": "Here it's the mean umbrella of CH₃ on Si.", "r²SCAN+rVV10": 1247.0, "rev-vdW-DF2": 1218.0, "PBEsol": 1187.0, "HSE06-D3(BJ)": 1255.0}, {"member": "β-Si₃N₄(0001) with 6.0 NH₂ and 6.0 NH per nm²", "note": "Here it's the mean umbrella of CH₃ on Si.", "r²SCAN+rVV10": 1256.0, "rev-vdW-DF2": 1230.0, "PBEsol": 1200.0}], "agreement": {"margin": 10.0, "all methods": {"on_each_member's_sign": {"agree": 5, "disagree": 0}, "on_each_pair's_order": {"agree": 3, "disagree": 0, "too_close_to_tell": 7}}, "rev-vdW-DF2 against r²SCAN+rVV10": {"on_each_member's_sign": {"agree": 5, "disagree": 0}, "on_each_pair's_order": {"agree": 3, "disagree": 0, "too_close_to_tell": 7}, "mean_difference": -27.4, "mean_absolute_difference_as_percent_of_the_mean_size": 2.2, "mean_absolute_difference_in_changes_between_members_as_percent_of_their_mean_size": null}, "PBEsol against r²SCAN+rVV10": {"on_each_member's_sign": {"agree": 5, "disagree": 0}, "on_each_pair's_order": {"agree": 5, "disagree": 0, "too_close_to_tell": 5}, "mean_difference": -56.8, "mean_absolute_difference_as_percent_of_the_mean_size": 4.5, "mean_absolute_difference_in_changes_between_members_as_percent_of_their_mean_size": null}}}]}